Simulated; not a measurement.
{"series": "Grain boundaries in Al (fcc): the misorientation of the (114) twin, on other planes through [1-10]", "what_changes": "the plane's inclination to (114)", "about": "These values are gathered from the members' own records, and the series may have further members that aren't given here. A pair of members is compared in the methods that have both. The methods disagree on it if two put it in opposite orders, each by more than any stated margin, and it's otherwise too close to tell if one is within that margin. Signs are counted likewise. A percentage is null where the mean size is within the margin. Agreement between methods doesn't show that they're right.", "quantities": [{"quantity": "the boundary's energy, in J/m²", "methods_and_checks": ["DFT at 0 K in the DFT code, on the lowest form that a search with potentials found, but for any that was set aside. r²SCAN relaxed it, and PBEsol and RPBE are single points, scaled to their own bulk volumes. The parted faces keep the boundary's repeat, with no larger reconstruction, and may keep part of the boundary. This sort missed its lab check, of clean boundaries in metals. The median of three of our higher-energy boundaries stood for a polycrystal. The energies were measured hot, and ours are at 0 K. Works of separation are unchecked."], "members": [{"member": "0.0°, Σ9 (114)[1-10] symmetric tilt boundary", "r²SCAN": 0.528, "PBEsol": 0.437, "RPBE": 0.389}, {"member": "13.3°, Σ9 (5 5 11)/(1 1 13)[1-10] asymmetric tilt boundary", "note": "The grains are distorted even in their middles (an atom's neighbours lie up to 0.15 Å from their places), so the two boundaries interact. ", "r²SCAN": 0.524, "PBEsol": 0.431, "RPBE": 0.384}, {"member": "35.3°, Σ9 (111)/(-1-15)[1-10] asymmetric tilt boundary", "r²SCAN": 0.54, "PBEsol": 0.444, "RPBE": 0.394}, {"member": "54.7°, Σ9 (552)/(-1-12)[1-10] asymmetric tilt boundary", "r²SCAN": 0.601, "PBEsol": 0.516, "RPBE": 0.454}, {"member": "64.8°, Σ9 (771)/(-5-57)[1-10] asymmetric tilt boundary", "r²SCAN": 0.592, "PBEsol": 0.51, "RPBE": 0.446}, {"member": "74.2°, Σ9 (11 11 -1)/(-1-11)[1-10] asymmetric tilt boundary", "r²SCAN": 0.612, "PBEsol": 0.536, "RPBE": 0.468}, {"member": "90.0°, Σ9 (221)[1-10] symmetric tilt boundary", "r²SCAN": 0.585, "PBEsol": 0.518, "RPBE": 0.45}], "agreement": {"margin": 0.02, "all methods": {"on_each_member's_sign": {"agree": 7, "disagree": 0}, "on_each_pair's_order": {"agree": 12, "disagree": 0, "too_close_to_tell": 9}}, "PBEsol against r²SCAN": {"on_each_member's_sign": {"agree": 7, "disagree": 0}, "on_each_pair's_order": {"agree": 12, "disagree": 0, "too_close_to_tell": 9}, "mean_difference": -0.0843, "mean_absolute_difference_as_percent_of_the_mean_size": 14.8, "mean_absolute_difference_in_changes_between_members_as_percent_of_their_mean_size": 28.1}, "RPBE against r²SCAN": {"on_each_member's_sign": {"agree": 7, "disagree": 0}, "on_each_pair's_order": {"agree": 12, "disagree": 0, "too_close_to_tell": 9}, "mean_difference": -0.142, "mean_absolute_difference_as_percent_of_the_mean_size": 25.0, "mean_absolute_difference_in_changes_between_members_as_percent_of_their_mean_size": 12.1}}}, {"quantity": "the work of separation, in J/m²", "methods_and_checks": ["DFT at 0 K in the DFT code, on the lowest form that a search with potentials found, but for any that was set aside. r²SCAN relaxed it, and PBEsol and RPBE are single points, scaled to their own bulk volumes. The parted faces keep the boundary's repeat, with no larger reconstruction, and may keep part of the boundary. This sort missed its lab check, of clean boundaries in metals. The median of three of our higher-energy boundaries stood for a polycrystal. The energies were measured hot, and ours are at 0 K. Works of separation are unchecked."], "members": [{"member": "0.0°, Σ9 (114)[1-10] symmetric tilt boundary", "r²SCAN": 1.76, "PBEsol": 1.89, "RPBE": 1.44}, {"member": "13.3°, Σ9 (5 5 11)/(1 1 13)[1-10] asymmetric tilt boundary", "note": "The grains are distorted even in their middles (an atom's neighbours lie up to 0.15 Å from their places), so the two boundaries interact. ", "r²SCAN": 1.71, "PBEsol": 1.86, "RPBE": 1.42}, {"member": "35.3°, Σ9 (111)/(-1-15)[1-10] asymmetric tilt boundary", "r²SCAN": 1.52, "PBEsol": 1.66, "RPBE": 1.25}, {"member": "54.7°, Σ9 (552)/(-1-12)[1-10] asymmetric tilt boundary", "r²SCAN": 1.56, "PBEsol": 1.72, "RPBE": 1.29}, {"member": "64.8°, Σ9 (771)/(-5-57)[1-10] asymmetric tilt boundary", "r²SCAN": 1.53, "PBEsol": 1.7, "RPBE": 1.26}, {"member": "74.2°, Σ9 (11 11 -1)/(-1-11)[1-10] asymmetric tilt boundary", "r²SCAN": 1.44, "PBEsol": 1.59, "RPBE": 1.19}, {"member": "90.0°, Σ9 (221)[1-10] symmetric tilt boundary", "r²SCAN": 1.55, "PBEsol": 1.7, "RPBE": 1.27}], "agreement": {"margin": 0.04, "all methods": {"on_each_member's_sign": {"agree": 7, "disagree": 0}, "on_each_pair's_order": {"agree": 14, "disagree": 0, "too_close_to_tell": 7}}, "PBEsol against r²SCAN": {"on_each_member's_sign": {"agree": 7, "disagree": 0}, "on_each_pair's_order": {"agree": 14, "disagree": 0, "too_close_to_tell": 7}, "mean_difference": 0.15, "mean_absolute_difference_as_percent_of_the_mean_size": 9.5, "mean_absolute_difference_in_changes_between_members_as_percent_of_their_mean_size": 11.7}, "RPBE against r²SCAN": {"on_each_member's_sign": {"agree": 7, "disagree": 0}, "on_each_pair's_order": {"agree": 14, "disagree": 0, "too_close_to_tell": 7}, "mean_difference": -0.279, "mean_absolute_difference_as_percent_of_the_mean_size": 17.6, "mean_absolute_difference_in_changes_between_members_as_percent_of_their_mean_size": 19.0}}}, {"quantity": "the excess volume, in Å³/Å²", "methods_and_checks": ["DFT at 0 K in the DFT code, on the lowest form that a search with potentials found, but for any that was set aside. r²SCAN relaxed it, and PBEsol and RPBE are single points, scaled to their own bulk volumes. The parted faces keep the boundary's repeat, with no larger reconstruction, and may keep part of the boundary. This sort missed its lab check, of clean boundaries in metals. The median of three of our higher-energy boundaries stood for a polycrystal. The energies were measured hot, and ours are at 0 K. Works of separation are unchecked."], "members": [{"member": "0.0°, Σ9 (114)[1-10] symmetric tilt boundary", "r²SCAN": 0.39}, {"member": "13.3°, Σ9 (5 5 11)/(1 1 13)[1-10] asymmetric tilt boundary", "note": "The grains are distorted even in their middles (an atom's neighbours lie up to 0.15 Å from their places), so the two boundaries interact. ", "r²SCAN": 0.27}, {"member": "35.3°, Σ9 (111)/(-1-15)[1-10] asymmetric tilt boundary", "r²SCAN": 0.3}, {"member": "54.7°, Σ9 (552)/(-1-12)[1-10] asymmetric tilt boundary", "r²SCAN": 0.39}, {"member": "64.8°, Σ9 (771)/(-5-57)[1-10] asymmetric tilt boundary", "r²SCAN": 0.45}, {"member": "74.2°, Σ9 (11 11 -1)/(-1-11)[1-10] asymmetric tilt boundary", "r²SCAN": 0.43}, {"member": "90.0°, Σ9 (221)[1-10] symmetric tilt boundary", "r²SCAN": 0.42}]}]}